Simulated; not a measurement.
{"formula": "YRhInGa4", "space_group": "P4/mmm", "property": "optical response and colour of a metal", "method": {"name": "r²SCAN", "program": "dft", "known_error": "In our tests on 21 metals, its reflectance near 633 nm missed the measured one by 4 percentage points in the median, but by 19 to 28 in copper, TiN and AuAl₂, and in an earlier test by 38 in VN."}, "notes": ["The spectrum is that of independent particles, without local fields or spin–orbit coupling. The free electrons' damping isn't calculated, but taken as 0.1 eV. The transitions between bands are smeared by 0.1 eV, and their lifetimes, which would smooth peaks and dips, are left out.", "A reflectance is a flat surface's at normal incidence, and the colour is that of its mirror reflection in daylight. They and ε are means over polarisations. The film is free-standing and has that mean ε, and the sunlight is AM1.5G. The sphere is far smaller than the wavelength, and a value for a range is a mean over photon energy. The dip is the lowest clear local minimum from 390 to 750 nm, and its place is only rough.", "The lowest plasmon is taken as the first energy at which ε₁ rises through zero with an ε₂ under 2, or under 5 if that zero is sharp. The strongest peak of energy loss can lie far higher. Over 8 eV ε₁ often grazes zero, so the plasmon can be many eV wide, and another zero could have counted. Its energy hasn't been tested against measurement."], "values": {"unscreened_plasma_energy_of_free_electrons_eV": 5.02, "least_unscreened_plasma_energy_over_polarisations_eV": 4.23, "polarisation_of_plasmon_and_onset": "across c", "lowest_plasmon_eV": 13.87, "interband_onset_eV": null, "reflectance_percent": {"450 nm": 49, "550 nm": 58, "633 nm": 56, "650 nm": 55}, "permittivity_at_633_nm": {"ε1": 2.0, "ε2": 24}, "dip_in_reflectance": {"wavelength_nm": 450, "reflectance_percent": 49}, "interband_ε2": {"0.5 eV": 40, "0.75 eV": 33, "1 eV": 27, "1.25 eV": 23, "1.5 eV": 22, "2 eV": 24, "3 eV": 20, "5 eV": 8.3}, "colour_CIELAB": {"L*": 80, "a*": -2, "b*": 6, "C*": 6}, "sunlight_absorbed_by_an_opaque_piece_percent": 41, "daylight_through_a_10_nm_film_percent": 20, "width_of_hyperbolic_range_eV": 0.0, "absorption_of_a_small_sphere_in_water_um2_per_um3": {"400 to 700 nm": 13, "700 to 1350 nm": 5.5}, "mean_interband_ε2_from_800_to_2500_nm": 28}, "structure": {"cell": {"a": 4.398, "c": 6.83}, "sites": [["Y", "1a", 0, 0, 0], ["Rh", "1b", 0, 0, 0.5], ["In", "1c", 0.5, 0.5, 0], ["Ga", "4i", 0, 0.5, 0.3089]], "relaxed_in": "r²SCAN", "starting_structure": "a calculated one from the Open Quantum Materials Database"}, "ground_state": {"method": "r²SCAN", "program": "dft", "energy_above_hull_meV_per_atom": 27, "magnetic_order": "none"}, "notes_on_the_results": {"notes": ["The free electrons' plasma energy is 5.02 eV (5.4 across c and 4.2 along c). The plasmon is given for light polarised across c, where the crystal conducts best. That polarisation's ε₁ first rises through zero at 1.50 eV, but with an ε₂ of 23 that is too damped to count as a plasmon. The lowest zero that is sharp, or has little loss, is the plasmon at 13.87 eV.", "For light polarised across c, the ε₂ of the transitions between bands is already over 1 at 0.3 eV, the lowest energy that is looked at, so no onset is given. A clear window, in which it stays under 1 just above the plasmon, is looked for only where the plasmon lies under 5 eV.", "At 633 nm, by axis, ε is −2.3 + 25i across c and 11 + 22i along c. Depending on the polarisation, it reflects 59% across c and 51% along c, a contrast of 8 points.", "The absorption of a small sphere of it in water has no strong, clear peak between 0.5 and 5 eV, but rises to 64 μm² per μm³ by 5 eV. The sphere's plasmon needs ε₁ near −3.5 and a small ε₂.", "From 1.63 eV to 2.35 eV, ε₁ is negative for one polarisation and positive for another, and that is the widest of several such stretches. But to count as hyperbolic it has to be larger in size than ε₂ in both, and no such range is 0.05 eV wide. Within that stretch it comes nearest at 2.20 eV, where ε is −5.2 + 19i across c and 8.2 + 31i along c."]}, "run_times": {"this_property": ["r²SCAN single point with independent-particle optics (7 atoms, 490 k-points, 245-point k-mesh for the optics, 97 bands, k·p interpolation between the k-points): 60 s on 4 vCPUs (AMD EPYC)."]}}